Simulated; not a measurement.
{"formula": "SrRh2As2", "space_group": "I4/mmm", "property": "shifts of the vibrations at Γ with pressure", "method": {"name": "harmonic modes at Γ, from force constants by perturbation theory in r²SCAN, in cells with 2% less and more volume, with the shape and atoms relaxed", "program": "The DFT code, with our own scripts for the modes and their slopes", "known_error": "In our only test on a metal, Sb, the slope was nearly twice the measured one, while in 14 insulators without moments, half of 62 measured slopes, all under 10 cm⁻¹ per GPa, were met within 0.4."}, "notes": ["A Grüneisen parameter is −d ln ν/d ln V, and a slope is that times the frequency over the bulk modulus, both at zero pressure and 0 K.", "In our tests, two codes' Grüneisen parameters differed by up to 0.15 for lines above 170 cm⁻¹, and mostly by up to 0.4 for those from 90 to 150, and none under 90 was compared. For a line near 90 cm⁻¹ that pressure softens fast, they were −5.9 and −4.4.", "In our tests on 20 non-magnetic metals in r²SCAN, 1.5 times the k-points along each axis changed the highest line's Grüneisen parameter by 3% or less in 18, and by 10 and 14% in the other two.", "The k-points can move a metal's low modes far: in our tests a denser mesh raised one by half in one metal, and made a large imaginary one real in another.", "The remaining notes are on the crystal's structure and ground state.", "A real form can lie above another if it is made at high pressure or temperature. DFT can also misrank two forms, as r²SCAN puts rutile above anatase, and hcp Co above bcc."], "caution": "Some of these results are doubtful; see the notes after them.", "structure": {"cell": {"a": 4.044, "c": 12.202}, "sites": [["Sr", "2a", 0, 0, 0], ["Rh", "4d", 0, 0.5, 0.25], ["As", "4e", 0, 0, 0.3629]], "relaxed_in": "r²SCAN", "starting_structure": "a calculated one from the Materials Project"}, "values": {"highest_mode_slope_cm-1_per_GPa": 3.5, "highest_mode_gruneisen_parameter": 1.17, "least_gruneisen_parameter_of_modes_from_50_cm-1": 0.65, "modes": [{"frequency_cm-1": 94, "symmetry": "Eu", "allowed_in": "infrared", "gruneisen_parameter": 3.3, "slope_cm-1_per_GPa": 3.8, "kinetic_energy_and_motion": "Sr 79%, Rh 18%"}, {"frequency_cm-1": 106, "symmetry": "A2u", "allowed_in": "infrared", "gruneisen_parameter": 3.2, "slope_cm-1_per_GPa": 4.2, "kinetic_energy_and_motion": "Sr 80%"}, {"frequency_cm-1": 130, "symmetry": "Eg", "allowed_in": "Raman", "gruneisen_parameter": 1.0, "slope_cm-1_per_GPa": 1.6, "kinetic_energy_and_motion": "As 73%, Rh 27%"}, {"frequency_cm-1": 144, "symmetry": "B1g", "allowed_in": "Raman", "gruneisen_parameter": 0.7, "slope_cm-1_per_GPa": 1.3, "kinetic_energy_and_motion": "Rh 100%"}, {"frequency_cm-1": 211, "symmetry": "A2u", "allowed_in": "infrared", "gruneisen_parameter": 0.81, "slope_cm-1_per_GPa": 2.1, "kinetic_energy_and_motion": "As 60%, Rh 40%; stretches Rh–As"}, {"frequency_cm-1": 220, "symmetry": "Eu", "allowed_in": "infrared", "gruneisen_parameter": 0.9, "slope_cm-1_per_GPa": 2.4, "kinetic_energy_and_motion": "As 63%, Rh 36%; stretches Rh–As"}, {"frequency_cm-1": 232, "symmetry": "A1g", "allowed_in": "Raman", "gruneisen_parameter": 0.65, "slope_cm-1_per_GPa": 1.9, "kinetic_energy_and_motion": "As 100%"}, {"frequency_cm-1": 242, "symmetry": "Eg", "allowed_in": "Raman", "gruneisen_parameter": 1.17, "slope_cm-1_per_GPa": 3.5, "kinetic_energy_and_motion": "Rh 73%, As 27%; stretches Rh–As"}], "bulk_modulus_GPa": 82, "percent_change_of_axes_for_1_percent_of_volume": {"a": 0.2, "c": 0.6}}, "ground_state": {"method": "r²SCAN", "program": "dft", "energy_above_hull_meV_per_atom": 8, "magnetic_order": "none"}, "notes_on_the_results": {"notes": ["If it's really a metal, free electrons largely hide the infrared lines.", "A separate calculation of its harmonic spectrum, by frozen waves, found no imaginary mode at its own wavevectors.", "The remaining notes are on the crystal's structure and ground state.", "The crystal lies 8 meV per atom above another structure of this formula, one from our own calculations in space group P2_1/c."]}, "run_times": {"this_property": ["r²SCAN relaxation in a fixed cell, 7 runs (5 atoms, 864 k-points): from 10 s (1 step) to 17 s (3 steps) on 4 vCPUs (AMD EPYC), summing to 91 s.", "r²SCAN DFPT Γ-point phonons with their ground state, 3 runs (5 atoms, 864 k-points): 2.5 min each on 16 vCPUs (AMD EPYC), summing to 7.4 min.", "Together these used 2.1 vCPU-hours."]}}